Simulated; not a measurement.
{"formula": "Zn2TeSe", "space_group": "P3m1", "property": "electronic permittivity and Born charges", "method": {"name": "HSE06 perturbation theory, with the ions held, on the structure from r²SCAN+rVV10", "program": "dft", "known_error": "In our tests of HSE06 on 19 crystals without moments, the electronic permittivity was typically 2% from the measured one, and at worst 35% too low."}, "notes": ["Those differ slightly, which adds to the error of any difference between the runs, and can by itself fail a check.", "The indices and the reflectance, at normal incidence, hold well below the gap and above the vibrations, and the polarisability is by Clausius and Mossotti's relation. A single permittivity is a mean over directions, and the single index and the reflectance follow from the mean electronic permittivity. The principal indices are listed lowest first, and the birefringence is their spread.", "Tensors have x along a and y in the plane of a and b, and a Born tensor is that of the atom at its site's listed position, with a row for each direction of the field. An element's sites are numbered in the structure's order.", "The structure's stability wasn't tested in HSE06.", "The values leave out spin–orbit coupling.", "The remaining notes are on the crystal's structure and ground state.", "Without spin–orbit coupling, a narrow gap in r²SCAN+rVV10 of a compound of Sb, Te, Hg or Tl can be too wide as well as too narrow.", "With spin–orbit coupling a gap in r²SCAN+rVV10 is usually too narrow, so it needn't be nearer the real one than the gap without."], "caution": "Some of these results are doubtful; see the notes after them.", "values": {"electronic_permittivity": 6.65, "refractive_index": 2.58, "principal_refractive_indices": [2.568, 2.568, 2.598], "birefringence": 0.03, "reflectance_below_the_gap": 0.195, "electronic_polarisability_Å3_per_formula_unit": 15.8, "electronic_permittivity_tensor": [[6.6, 0, 0], [0, 6.6, 0], [0, 0, 6.75]], "born_charges_e": [{"site": "Zn1", "mean": 2.1, "tensor": [[2.06, 0, 0], [0, 2.06, 0], [0, 0, 2.19]]}, {"site": "Zn2", "mean": 1.9, "tensor": [[1.85, 0, 0], [0, 1.85, 0], [0, 0, 2.0]]}, {"site": "Te", "mean": -1.83, "tensor": [[-1.78, 0, 0], [0, -1.78, 0], [0, 0, -1.93]]}, {"site": "Se", "mean": -2.17, "tensor": [[-2.13, 0, 0], [0, -2.13, 0], [0, 0, -2.26]]}]}, "structure": {"cell": {"a": 4.139, "c": 6.809}, "sites": [["Zn", "1a", 0, 0, 0], ["Zn", "1b", "1/3", "2/3", 0.4679], ["Te", "1a", 0, 0, 0.613], ["Se", "1b", "1/3", "2/3", 0.1092]], "relaxed_in": "r²SCAN+rVV10", "starting_structure": "a calculated one from the Alexandria database"}, "ground_state": {"method": "r²SCAN+rVV10", "program": "dft", "energy_above_hull_meV_per_atom": 36, "magnetic_order": "none"}, "notes_on_the_results": {"notes": ["The field's k-mesh was a little too coarse. So HSE06's response is corrected by two thirds of the change that r²SCAN shows from that mesh to a converged one, since HSE06's electronic permittivity changed by about that share in our tests. Uncorrected, the mean electronic permittivity is 6.50.", "Where the gap without exact exchange is narrow or closed, as it is here, HSE06's electronic permittivity can be far off.", "The remaining notes are on the crystal's structure and ground state.", "Another structure of this formula, one from Alexandria in space group I-42d, lies 22 meV per atom below the crystal."]}, "run_times": {"this_property": ["HSE06 single point (4 atoms, 108 k-points): 11 s on 16 vCPUs (AMD EPYC).", "HSE06 DFPT permittivity and Born charges with their ground state (4 atoms, 108 k-points): 3.4 min on 16 vCPUs (AMD EPYC).", "r²SCAN DFPT permittivity and Born charges with their ground state (4 atoms, 108 k-points): 44 s on 4 vCPUs (AMD EPYC).", "r²SCAN DFPT permittivity and Born charges with their ground state (4 atoms, 288 k-points, 972-point k-mesh for the density and further k-points of its own for the field's response): 58 s on 4 vCPUs (AMD EPYC).", "Together these used 65 vCPU-minutes."]}}